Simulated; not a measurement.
{"material": "amorphous Sb₂₃Te₇₇", "nominal_atomic_percent": {"Sb": 23.0, "Te": 77.0}, "how_its_cells_were_made": "A learned potential (a NEP) cooled 6 melts of about 101 atoms (starting temperature 1200 K) at 0.7 to 2.1 K/ps, under 0.3 GPa, and another, PET-MAD, annealed them. VASP, in r²SCAN+rVV10 without spin, then relaxed each glass's atoms and volume at 0 K. The melts were cooled under a load, which was chosen to bring six trial glasses near their measured densities. So fast a quench leaves more disorder than a real glass has, and the composition may really crystallise or unmix.", "remarks": ["Some of these results are doubtful; see the notes after them."], "cell": "Number 5 of 5. One cell's values scatter about the glass's.", "atoms_in_the_cell": {"Sb": 24, "Te": 79}, "structure": {"method": "A learned potential's quench, last relaxed in r²SCAN+rVV10 by our DFT code.", "cubic_cell_side_angstrom": 15.354, "positions_angstrom": {"Sb": [[2.32, 14.93, 7.21], [1.11, 4.38, 14.51], [8.46, 0.04, 10.23], [5.98, 13.41, 15.0], [2.9, 14.74, 12.33], [4.03, 4.3, 2.65], [11.98, 10.88, 4.57], [9.07, 3.06, 2.14], [7.88, 1.94, 13.86], [3.0, 10.67, 13.79], [5.92, 3.64, 10.67], [14.3, 11.44, 8.46], [9.23, 11.2, 13.68], [1.44, 14.4, 0.88], [10.54, 14.82, 0.36], [13.01, 8.97, 14.4], [0.01, 3.86, 3.91], [13.75, 14.97, 12.32], [10.02, 8.64, 10.95], [3.23, 3.57, 6.46], [13.39, 7.67, 6.87], [14.43, 4.07, 11.11], [6.04, 5.79, 14.55], [8.51, 13.24, 6.93]], "Te": [[0.45, 1.78, 5.84], [6.58, 13.62, 9.01], [8.41, 12.34, 2.95], [4.83, 12.6, 12.48], [10.75, 13.63, 8.84], [10.74, 11.78, 0.96], [5.88, 0.99, 11.68], [12.82, 2.43, 9.32], [14.21, 4.66, 6.74], [9.34, 9.73, 4.16], [12.68, 10.05, 11.03], [2.45, 0.21, 4.38], [12.89, 15.17, 2.55], [12.44, 14.6, 6.82], [3.79, 12.25, 1.52], [14.4, 0.83, 0.44], [5.15, 8.76, 13.17], [12.81, 6.15, 13.53], [11.94, 12.48, 12.16], [8.55, 14.21, 13.47], [11.24, 4.01, 5.82], [2.14, 5.7, 4.38], [0.39, 6.74, 12.6], [4.09, 4.55, 12.66], [0.54, 2.12, 12.76], [2.13, 11.15, 5.43], [7.57, 3.66, 4.76], [0.99, 10.23, 2.21], [13.23, 12.18, 14.94], [14.96, 15.15, 9.77], [10.78, 6.81, 5.51], [6.33, 6.33, 4.35], [6.86, 10.59, 15.14], [5.43, 5.44, 7.17], [1.72, 2.71, 1.7], [4.12, 7.87, 7.6], [0.92, 13.11, 13.73], [8.3, 15.2, 2.05], [9.78, 5.79, 1.75], [10.7, 5.04, 9.1], [8.49, 11.02, 10.69], [3.57, 6.44, 0.56], [6.17, 9.52, 9.25], [14.03, 6.8, 2.68], [8.32, 4.17, 12.09], [0.34, 9.02, 8.4], [7.4, 7.17, 1.71], [9.88, 8.35, 13.8], [10.58, 2.42, 14.97], [5.15, 2.14, 4.49], [6.1, 12.23, 5.06], [4.92, 14.18, 3.21], [4.0, 12.39, 7.16], [3.07, 7.38, 11.51], [1.34, 12.9, 9.97], [1.53, 3.53, 9.92], [11.62, 1.44, 11.63], [8.45, 0.64, 6.01], [12.83, 6.8, 9.6], [12.06, 8.49, 1.67], [15.03, 8.72, 4.4], [13.74, 4.39, 0.1], [3.62, 0.51, 14.86], [7.2, 7.16, 10.42], [8.96, 6.96, 7.93], [8.48, 2.15, 8.33], [11.8, 2.93, 3.33], [1.83, 10.0, 11.28], [4.19, 1.38, 8.25], [4.21, 8.94, 1.7], [7.79, 9.95, 6.66], [1.35, 5.49, 7.94], [4.33, 8.6, 4.61], [6.29, 3.28, 0.65], [0.57, 8.68, 15.12], [15.18, 12.65, 5.95], [14.47, 12.47, 2.25], [10.83, 13.54, 4.72], [11.8, 10.19, 7.32]]}}, "density": {"method": "The volume that VASP's r²SCAN+rVV10 gave after the learned potential's quench.", "known_error": "It was about 4% under the measured density in 32 chalcogenide glasses and films.", "g_per_cm3": 5.96}, "thermal_conductivity": {"method": "Calculated by the harmonic theory of Allen and Feldman, in r²SCAN+rVV10 without spin, by our plane-wave PAW DFT code. That relaxed the cell's atoms again at its volume, to 0.003 eV/Å, and found its force constants by perturbation theory, at 300 eV and Γ. They were interpolated to 4×4×4 wavevectors. The long-ranged forces of the Born charges are left out in this cell, where the filled and empty levels at that k-point, which may be a defect's, lie within 0.5 eV, and the levels there are smeared by 0.05 eV. A mode's diffusivity sums its couplings to the others by the heat flux, and we gave that sum's delta function a Gaussian's standard deviation of 0.25 meV, which is four spacings of the lower half of the modes. The modes have Bose–Einstein statistics, and the structure is frozen at every temperature. Anharmonicity, the long free paths of sound waves, any electrons' heat and a film's interfaces are left out.", "known_error": "It usually reads low, and it failed its check on changes. For about 35 chalcogenide glasses and films at room temperature, it gave a median of about 0.75 of the measured value, and 0.6 to 1.15 for eight in ten. Most bulk selenides read about 0.7, as did Ge₂Sb₂Te₅, the best-measured film, while one laboratory's films and two Te-rich glasses mostly read high. It followed the changes among bulk Ge–Ga–Se glasses, but among like tellurides it did worse than assuming none. Other temperatures are unchecked, and many such glasses soften or crystallise below 600 K.", "cautions": ["Some of these results are doubtful; see the notes after them."], "at_300_k_w_per_m_k": 0.175, "along_x_y_and_z_at_300_k_w_per_m_k": [0.168, 0.183, 0.173], "by_temperature_w_per_m_k": {"100 K": 0.164, "150 K": 0.171, "200 K": 0.173, "250 K": 0.174, "300 K": 0.175, "400 K": 0.175, "500 K": 0.176, "600 K": 0.176}, "notes_on_the_results": {"cautions": ["In this cell, some interpolated modes away from Γ are imaginary, and are left out.", "It had an imaginary mode of 6.9 cm⁻¹ at Γ, and was pushed along that and relaxed again.", "It had an imaginary mode of 5.1 cm⁻¹ at Γ, and was pushed along that and relaxed again."]}}, "notes_on_the_results": {"remarks": ["3 of the 6 melts showed Bragg peaks at first, and ended amorphous only when cooled again, faster.", "1 of the 6 melts ended with crystallites or stacked layers, and is left out."]}, "run_times": ["r²SCAN+rVV10 relaxation, perturbation theory and Allen–Feldman sums in our DFT code (103 atoms): 11,340 s on 16 vCPUs (AMD EPYC)."]}